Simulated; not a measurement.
{"formula": "Na2CeSb2S6", "space_group": "C2/m", "property": "point defect", "of": {"defect": "Na vacancy"}, "method": {"name": "r²SCAN+rVV10 supercell at one k-point, searched from several starting structures in PBEsol, corrected for its size, and set against HSE06's band edges", "program": "VASP 6.6.1, with our DFT code for the band edges and the permittivity, and pydefect 0.10.1 for the correction"}, "notes": ["Charges from +1 to −1 were calculated, in a supercell of 55 atoms whose images lie 11.4 Å apart. There, at one mean-value k-point, away from Γ, VASP relaxed eight defect structures with PBEsol, and then, with r²SCAN+rVV10, the best at each charge that the defect held. A relaxation stops, often at its first step in the second functional, once it is predicted to gain under 4 meV more in the first or 8 meV in the second, and that gain is counted. One that runs out of steps may have up to 50 meV left. The size correction (after Kumagai and Oba) uses a static permittivity of 8 to 81 by axis.", "Only the nearest neighbours are listed, so longer bonds may be left out.", "The remaining notes are on the crystal's structure and ground state.", "r²SCAN leaves the 4f electron of trivalent Ce at the Fermi level, which can make an insulator a metal. A partly filled 4f shell has several states in r²SCAN, and a calculation can end in one that is up to 0.1 eV per atom above the lowest.", "Without spin–orbit coupling, a narrow gap in r²SCAN+rVV10 of a compound of Sb, Te, Hg or Tl can be too wide as well as too narrow."], "caution": "Some of these results are doubtful; see the notes after them.", "structure": {"cell": {"a": 6.912, "b": 11.99, "c": 6.978, "beta": 109.97}, "sites": [["Na", "4g", 0, 0.1684, 0], ["Ce", "2c", 0, 0, 0.5], ["Sb", "4h", 0, 0.3308, 0.5], ["S", "4i", 0.2452, 0, 0.2719], ["S", "8j", 0.2408, 0.17, 0.7259]], "relaxed_in": "r²SCAN+rVV10", "starting_structure": "a calculated one from the Alexandria database"}, "values": {"stable_charges": null, "transition_levels": null, "formation_energy_with_fermi_level_at_valence_band_top_eV": null, "formation_energy_with_fermi_level_in_mid_gap_eV": null}, "ground_state": {"method": "r²SCAN+rVV10", "program": "our DFT code", "energy_above_hull_meV_per_atom": 65, "magnetic_order": "none"}, "notes_on_the_results": {"notes": ["The band edges are HSE06's, by our DFT code, 1.5 eV apart. Aligned by the mean electrostatic potential, HSE06's valence-band top lies 0.17 eV below r²SCAN+rVV10's, and its conduction-band bottom 0.67 eV above r²SCAN+rVV10's, whose gap is 0.63 eV with the supercell's settings. These values leave out spin–orbit coupling, which narrows the ground state's gap by 0.10 eV. Unless it is said below, a deep level stays put while those edges move, so its depth changes by that edge's shift.", "The defect's levels aren't settled, since at a charge of +1 and 0 a run didn't finish or didn't settle.", "The study goes on without counting those runs of the defect, so none of the numbers below is settled. That leaves no calculated state at a charge of 0, though one there may be stable. It may lie far lower, so any formation energy below may be far too high, and any charge beyond those that were calculated is a guess. As the Fermi level rises through the gap, the defect's charge goes from +1 to −1. (+1/−1) isn't settled: at a charge of 0, not every starting structure settled in the search for a distortion that traps its hole. Whatever that state's energy, the charges +1 and −1 cross 0.12 eV above the valence-band top and 1.35 eV below the conduction-band bottom, so the acceptor level is at least that deep. The charge of +1 may not be stable at all, since the state at a charge of 0 may lie lower.", "At a charge of −1, its 6 nearest S (at first 2.88 to 2.93 Å away) move about 0.05 Å outwards. At a charge of +1, one S atom nearby moves 1.3 Å towards the site, and then has 1 S at 2.06 Å, while one other S atom moves 0.8 Å towards the site.", "Formation energy, not settled: 0.04 eV with the Fermi level in mid-gap (0.53 eV at the valence-band top and −0.70 eV at the conduction-band bottom), under the conditions of growth that favour the defect most, with a chemical potential, counted from the element at 0 K, of −2.43 eV for Na, in equilibrium with solid CeS₂ from the Materials Project, solid NaSbS₂ from the Materials Project, solid CeS₃ (structure by analogy) and solid Sb₂S₃ from the Materials Project. Under the conditions that favour it least, it costs 0.19 eV more. Where the energy is below zero, the defect would form until it had moved the Fermi level. These energies put the crystal 65 meV per atom above its competing phases of other formulas, so it is taken as level with them, which narrows the chemical potentials' range or fixes them.", "At a charge of +1 and 0 at least one starting structure didn't settle, or rearranged the whole cell, and is left out. Much of the conduction-band bottom lies on Ce, whose 4f levels r²SCAN+rVV10 misplaces, so the defect's levels are less sure than usual. Not every starting structure settled in the search for a distortion that traps a hole at a charge of −1, so a lower state at a charge of 0 may have been missed.", "These further numbers aren't settled. At a charge of 0 the search for a trapped hole found one that is bound by 0.29 eV, but only 19% of it lies on its leading atom. The distortion that traps the hole costs 0.36 eV, so that its light would peak at 0.82 eV. With a calculated band mass of 0.81 free-electron masses, a hydrogen-like model would bind the hole at a charge of 0 by roughly 0.011 eV.", "The remaining notes are on the crystal's structure and ground state.", "Its Ce comes out tetravalent, with no moment, which is doubtful in a compound without N, O, F or Cl: in our tests Ce was trivalent in all 30 such compounds that had a gap and a measured structure, though most of their formulas ask for that. So the real crystal, if it exists, may have moments on Ce, and then a narrower gap or none, whatever the method's usual error."], "on_the_method": {"known_error": "This sort of defect wasn't checked systematically, but donors' levels deeper than 0.1 eV were 0.4 eV from measured ones on average, and anion vacancies' 0.6 eV; formation energies were 0.5 eV off for Schottky and Frenkel pairs, nearly all in halides, and a like calculation of neutral oxygen vacancies was 0.8 eV off."}}, "run_times": {"this_property": ["Our DFT code, r²SCAN single point, 2 runs (11 atoms): 11 s (36 k-points) and 69 s (160 k-points) on 4 vCPUs (Intel Xeon).", "Our DFT code, r²SCAN single point with band energies (11 atoms, 100 k-points, bands at 150 k-points): 18 s on 16 vCPUs (Intel Xeon).", "Our DFT code, r²SCAN single point with band energies, 2 runs (11 atoms): 17 s (80 k-points, bands at 4 k-points) and 19 s (100 k-points, bands at 20 k-points) on 4 vCPUs (Intel Xeon).", "Our DFT code, HSE06 single point (11 atoms, 4×4×4 k-mesh): 2.4 min on 16 vCPUs (Intel Xeon).", "Our DFT code, r²SCAN DFPT Γ-point phonons, permittivity and Born charges with their ground state (11 atoms, 160 k-points, 640-point k-mesh for the field's response in a reduced basis, 1,920-point k-mesh for the sum of the electric susceptibility): 36 min on 16 vCPUs (Intel Xeon).", "pydefect, finite-size charge corrections, 13 runs: 2 to 5 s each on 4 vCPUs, summing to 39 s.", "Its runs, timed or not, include those on the perfect crystal, and any on an element, but not those behind its hull of competing phases."]}}